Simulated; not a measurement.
{"formula": "C4H4BrCuO4PS", "space_group": "P2_1/c", "property": "band gap", "method": {"name": "HSE06, without phonons or spin–orbit coupling", "program": "dft", "known_error": "In our tests on nine magnetic oxides of copper, HSE06's gap was always wider than the measured one, by 1.4 eV on average."}, "notes": ["Excitations within a partly filled d shell can absorb light far below this gap.", "Coordinates of k are in the reciprocal axes of the conventional cell.", "The remaining notes are on the crystal's structure and ground state.", "r²SCAN binds monovalent Cu in oxides too weakly against divalent Cu and the metal, by about 0.1 eV for each Cu atom in our test against measurement. So it makes Cu₂O unstable against CuO and Cu, though the real one is stable.", "r²SCAN+rVV10 can choose the wrong magnetic order, or give one to a crystal that really has none."], "caution": "The crystal's structure or ground state is in some doubt; see the notes after the results.", "values": {"band_gap_eV": 3.28, "gap_type": "indirect, but nearly direct", "valence_top_at": "Γ", "conduction_bottom_at": "zone-boundary point k = (0, 0, 0.5)", "least_direct_gap_eV": 3.3, "least_direct_gap_at": "Γ", "sizes_of_the_largest_moments_within_atomic_spheres_μB": {"Cu": 0.77}}, "structure": {"cell": {"a": 13.375, "b": 7.752, "c": 7.62, "beta": 95.68}, "sites": [["Cu", "4e", -0.0204, -0.0929, 0.1981], ["H", "4e", 0.1322, 0.1443, 0.3664], ["H", "4e", 0.19, 0.1977, 0.7885], ["H", "4e", 0.2086, 0.0184, 0.0405], ["H", "4e", 0.4952, 0.7035, 0.1437], ["C", "4e", 0.2425, 0.7588, 0.5535], ["C", "4e", 0.2622, 0.5853, 0.559], ["C", "4e", 0.3338, 0.6465, 0.0884], ["C", "4e", 0.4183, 0.7449, 0.1168], ["P", "4e", 0.1168, 0.6589, 0.0215], ["O", "4e", 0.0435, 0.6882, 0.5074], ["O", "4e", 0.1047, 0.5554, 0.8475], ["O", "4e", 0.1081, 0.5429, 0.1793], ["O", "4e", 0.1437, 0.272, 0.3738], ["S", "4e", 0.3872, 0.5415, 0.6024], ["Br", "4e", 0.3429, 0.097, 0.5974]], "relaxed_in": "r²SCAN+rVV10", "starting_structure": "a measured one from the Crystallography Open Database"}, "ground_state": {"method": "r²SCAN+rVV10", "program": "dft", "energy_above_hull_meV_per_atom": 254, "band_gap_eV": 1.68, "magnetic_order": "antiferromagnetic", "kind_of_order_is_decided_in_this_method": false}, "notes_on_the_results": {"notes": ["The remaining notes are on the crystal's structure and ground state.", "The crystal's relaxation moved far from the starting structure.", "The magnetic order is undecided, since the lowest states are too close to rank with confidence.", "The gap depends on the order: in r²SCAN+rVV10 and on the same k-points, another state, with a net moment of 0.5 μB per formula unit, has a gap that is 0.05 eV narrower."]}, "run_times": {"this_property": ["HSE06 single point with band energies (64 atoms, 12 k-points, bands at 6 k-points, spin-polarised): 92 s on 32 vCPUs (AMD EPYC)."]}}